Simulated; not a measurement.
{"formula": "Mn2Ru(CN)6", "space_group": "P-31m", "property": "magnetic ground state among collinear orders", "method": {"name": "r²SCAN", "program": "dft", "known_error": "On insulators without a U in our tests, it told rightly whether a magnet has a net moment or is an antiferromagnet in 124 of 135, missed measured ordered moments by 0.4 μB on average, and gave an order to 9 of 22 that really have none. Its competing phases and elements may have used one too. Put on one zero, their energies agreed within 0.13 meV per atom in nine of ten, but about one magnetic run in fifty ended in another state."}, "notes": ["The moments are spins alone, and a site's is that within a sphere whose radius is about 0.4 of its atom's shortest bond."], "caution": "Some of these results are doubtful; see the notes after them.", "structure": {"cell": {"a": 6.022, "c": 6.742}, "sites": [["Mn", "2c", "1/3", "2/3", 0], ["Ru", "1b", 0, 0, 0.5], ["C", "6k", 0.2577, 0, 0.3133], ["N", "6k", 0.3885, 0, 0.1842]], "relaxed_in": "r²SCAN", "starting_structure": "a calculated one from the Open Quantum Materials Database"}, "values": {"magnetic_order": "antiferromagnetic", "kind_of_order_is_decided_in_this_method": true, "net_moment_μB_per_formula_unit": 0.0, "site_moments_μB": {"Mn": [4.23, -4.23]}, "list_of_orders": [{"order": "the ground state's order (spins opposed in all of the Mn–Mn pairs at 3.49 Å and all at 6.72 Å)", "energy_meV_per_magnetic_atom": -11.0}, {"order": "spins opposed in all of the Mn–Mn pairs at 3.49 Å and none at 6.72 Å", "energy_meV_per_magnetic_atom": -10.1}, {"order": "spins opposed in 2/3 of the Mn–Mn pairs at 3.49 Å and all at 6.72 Å", "energy_meV_per_magnetic_atom": -7.5}, {"order": "spins opposed in 2/3 of the Mn–Mn pairs at 3.49 Å and none at 6.72 Å", "energy_meV_per_magnetic_atom": -7.3}, {"order": "parallel spins", "energy_meV_per_magnetic_atom": 0}]}, "ground_state": {"method": "r²SCAN", "program": "dft", "energy_above_hull_meV_per_atom": 149}, "notes_on_the_results": {"notes": ["By their coarse meshes of k-points, the list's energies can be several meV off.", "Spins are opposed in all of the Mn–Mn pairs at 3.48 Å.", "This is the lowest state found from eight collinear starts. The list's distances and energies, per Mn, are from rougher runs with fewer k-points, on the structure relaxed from parallel spins. With the two compared states relaxed and with the full k-points, this state lies 11.4 meV per Mn below parallel spins. The list leaves out further states, from −4.7 up.", "Without a U, the gap in r²SCAN of a compound with moments on an open d shell can be several times too narrow."]}}